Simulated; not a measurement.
{"formula": "Zn2V3O8", "space_group": "C2/m", "property": "lattice thermal conductivity", "of": {"temperature_K": 600}, "method": {"name": "the phonons' Boltzmann equation with three-phonon, four-phonon and isotope scattering but none by spins, and wave-like tunnelling between branches, on forces from r²SCAN+U", "program": "The DFT code, phono3py 4.13 and FourPhonon 1.3, with our own scripts for the force constants", "known_error": "In our tests near 300 K, some in PBEsol, crystals that were too anharmonic for this method or had imaginary modes came out at 0.3 to 4 times the measured value."}, "notes": ["The crystal is taken as perfectly ordered, and any mixing of its elements on one kind of site, as in a solid solution, would usually lower the conductivity, and greatly if their masses differ widely.", "An element's sites are numbered in the order in which the structure lists them.", "Wavevectors q are in the reciprocal axes of the conventional cell.", "The remaining notes are on the crystal's structure and ground state.", "r²SCAN+U can choose the wrong magnetic order, or give one to a crystal that really has none.", "A U can give moments to a compound with one d electron that really has none, as it does the metal SrVO₃, and VO₂, whose ions really pair."], "caution": "Some of these results are doubtful; see the notes after them.", "structure": {"cell": {"a": 9.859, "b": 5.848, "c": 4.905, "beta": 102.15}, "sites": [["Zn", "4i", 0.2892, 0, 0.9081], ["V", "2a", 0, 0, 0], ["V", "4h", 0, 0.2655, 0.5], ["O", "4i", 0.0997, 0, 0.356], ["O", "4i", 0.3948, 0, 0.6152], ["O", "8j", 0.1189, 0.2281, 0.8552]], "relaxed_in": "r²SCAN+U (U = 1 eV on V)", "starting_structure": "a calculated one from the Alexandria database"}, "values": {"conductivity_W_per_m_K": null}, "ground_state": {"method": "r²SCAN+U", "program": "dft", "energy_above_hull_meV_per_atom": 46, "magnetic_order": "antiferromagnetic"}, "notes_on_the_results": {"notes": ["The conductivity isn't settled, since at 600 K the calculated widths of its phonons are on average 10.0% of their frequencies, and we trust this perturbation theory only up to 8%. The fitted force constants give no imaginary phonon.", "The solution itself came to 2.84 W/(m K), as a mean over directions. That and the figures below may be far off, and count as no values. In our tests, crystals that were too anharmonic mostly came out at 0.4 to 0.9 times their measured conductivities, but CuI at 4 times. The force constants were fitted to the forces in 54 randomly displaced supercells, with Born charges found by perturbation theory with PBEsol+U, on the crystal as relaxed in that, with a U of 2.4 eV on V.", "By direction, the solution came to 2.30 W/(m K) along a, 2.61 along b and 3.54 along c, and its principal values are 2.30, 2.61 and 3.62. The lowest lies 2° from a.", "The forces are those of the antiferromagnetic state that was calculated, at 0 K. Its spins or orbitals then have less symmetry than the crystal, so the fit averages the force constants over their domains, and misses the harmonic forces by 1.3%. Heat that the spins carry is left out, and so is their scattering of phonons. That scattering would lower the lattice's part, above all where the spins are disordered. In our test at 300 K, MnF₂, MnO and MnTe, and NiO and Fe₂O₃ with a U, came out at 0.7 to 1.4 times their measured conductivities, but Cr₂O₃ at 3.4 times.", "The heat capacity is 3.60 MJ/(m³ K). In displacements as large as classical thermal motion's, the cubic forces are 23% of the harmonic ones. The strongest bonds set that figure, which says little of a loosely held atom. Over all the modes, most of which carry little heat, the phonons' widths are on average 10.0% of their frequencies. Four-phonon collisions make 18% of the scattering of those that carry the heat.", "Half of the heat is carried by phonons below 65 cm⁻¹, and nine tenths below 286, in a spectrum that reaches 768. Half is carried by free paths of over 12 nm, in modes that hold 0.33% of the heat capacity. Half is carried by phonons that are faster than 3.7 km/s, and half by those that live longer than 3.1 ps. These medians follow whichever modes still carry the heat, so more scattering can raise them.", "By frequency, in steps of 50 cm⁻¹ from zero, the shares of the heat are 34, 40, 7, 4, 3, 3, 2, 1 and 1%, with 5% above 450. By branch, counted from the lowest at each wavevector, the first 6 carry 24, 29, 24, 1, 1 and 1%, and the other 33 together 19%.", "These are the 8 modes with the largest shares of the heat on this mesh of 630 wavevectors, each with its number of equivalent wavevectors, its frequency, speed and lifetime, and their joint share: branch 1 at q = (0, 0, 1/9), ×2, 27 cm⁻¹, 4.4 km/s, 31 ps, 5.6%; branch 3 at q = (0, 0, 1/9), ×2, 61 cm⁻¹, 7.6 km/s, 8.6 ps, 4.7%; branch 2 at q = (1/5, 0, 0), ×2, 17 cm⁻¹, 3.0 km/s, 56 ps, 4.1%; branch 3 at q = (1/5, 0, 0), ×2, 47 cm⁻¹, 6.8 km/s, 9.6 ps, 3.6%; branch 3 at q = (0, 1/7, 0), ×2, 59 cm⁻¹, 6.8 km/s, 6.5 ps, 3.2%; branch 3 at q = (1/5, 0, −1/9), ×2, 65 cm⁻¹, 7.3 km/s, 6.3 ps, 3.0%; branch 1 at q = (1/5, 1/7, 0), ×4, 38 cm⁻¹, 3.7 km/s, 11 ps, 2.5%; branch 1 at q = (1/5, 0, −1/9), ×2, 30 cm⁻¹, 4.2 km/s, 12 ps, 1.9%. The modes nearest Γ also stand for the longer waves that the mesh misses, so their shares, and those of the lowest frequencies, depend on the mesh. The four-phonon rates are sampled at random, so the lifetime and share of a mode that is scattered mostly that way can be far off.", "It would be 15% higher without four-phonon scattering, the same with one isotope of each element, and the same by relaxation times, which treat every collision as resisting the flow. Tunnelling between modes gives 35% of it, or 0.99 W/(m K), which is left out of the shares of the heat above. Our own correction for the longest sound waves, which phono3py's mesh samples poorly, gives 12% of the conductivity. In grains of 100 nm, whose walls scatter every phonon, it is 2.44 W/(m K), or 86% as much. That includes 0.99 W/(m K) of tunnelling, which was calculated again with the walls' scattering added to the modes' widths. Of the heat in those grains, tunnelling aside, half is carried below 74 cm⁻¹ and nine tenths below 334, and the lowest three branches carry 71%. With tunnelling, the conductivity within such a grain is 1.87 W/(m K) along a, 2.37 along b and 3.01 along c. Tunnelling isn't calculated again for the mean values without four-phonon scattering and with one isotope of each element, but is held at 0.99 W/(m K).", "By the fitted force constants, the lowest optical mode at Γ is 127 cm⁻¹, with 96% of its kinetic energy on Zn; and the lowest mode of the waves that double the cell, at the zone-boundary point q = (1, 0, 0), is 50 cm⁻¹, moving the atoms mostly along c, with 38% of its kinetic energy on V (26% on V2 and 12% on V1), 37% on Zn and 25% on O. A mode can be low because its atoms are heavy, so these shares needn't show which atom is held most loosely.", "At 600 K its phonons are strongly damped. Heat then also shifts their frequencies, which is left out, and can change the value by a third or more.", "A separate calculation of its harmonic spectrum, by frozen waves, found no imaginary mode at its own wavevectors.", "The remaining notes are on the crystal's structure and ground state.", "Another structure of this formula, one from the Materials Project in space group P31c, lies 18 meV per atom below the crystal."]}, "run_times": {"this_property": ["Drawing of randomly displaced supercells: 3 s on 4 vCPUs (AMD EPYC).", "r²SCAN+U single point, 58 runs (spin-polarised): from 50 s (78 atoms, 2×2×2 k-mesh) to 4.5 min (130 atoms, 12 k-points) on 16 vCPUs (AMD EPYC), summing to 2.2 h.", "PBEsol+U single point, 2 runs (26 atoms, 32 k-points, spin-polarised): 22 to 29 s each on 4 vCPUs (AMD EPYC).", "PBEsol+U single point (26 atoms, 160 k-points, spin-polarised): 28 s on 16 vCPUs (AMD EPYC).", "PBEsol+U search for the lowest filling of the orbitals (26 atoms, 12 k-points, spin-polarised, light settings): 2.3 min on 4 vCPUs (AMD EPYC).", "PBEsol+U relaxation (26 atoms, 32 k-points, spin-polarised, 7 steps): 16 s on 16 vCPUs (AMD EPYC).", "PBEsol+U single point with band energies, 3 runs (26 atoms, 160 k-points, spin-polarised): from 25 s (bands at 15 k-points) to 37 s (bands at 143 k-points) on 16 vCPUs (AMD EPYC), summing to 90 s.", "PBEsol+U DFPT permittivity and Born charges with their ground state (26 atoms, 80 k-points, 320-point k-mesh for the field's response in a reduced basis, spin-polarised): 18 min on 32 vCPUs (AMD EPYC).", "phono3py and FourPhonon, phonon Boltzmann transport with three-phonon scattering and randomly sampled four-phonon processes, after a fit of force constants to given forces (13 atoms, 630 three-phonon q-points): 5.9 min on 16 vCPUs (Intel Xeon).", "Together these used 48 vCPU-hours."]}}